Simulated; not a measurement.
{"material": "amorphous SiO₂/largely crystalline HfO₂ with an oxide layer of 50% Rb and 50% Zr", "family": "dipole layers between amorphous silica and largely crystalline hafnia", "design": {"dopant": "Rb", "codopant": "Zr", "share": 50}, "added_cations_1e14_per_cm2": {"Rb": 3.63, "Zr": 3.63}, "method": "Learned potentials made this structure. NEP89 quenched the two films, and PET-MAD relaxed them, and then, with every mass set to 25 u, melted the middle of the stack at 5000 K, held it at 3200 K for 4.5 ps, cooled it to 1400 K in 9 ps and then to 100 K, and relaxed it. r²SCAN at 500 eV (PAW, Γ point, dipole correction) then relaxed it for up to 12 steps, towards 0.12 eV/Å. Atoms tagged 0 stayed where the potentials put them, and those tagged 2 moved as one body. The undoped stacks' and crystalline oxides' values were calculated beforehand in the DFT code, with the same PAW files. A threshold shift is the vacuum step of a blank, which is the same stack with a layer of HfO₂, less this stack's.", "check_against_measurements": "This method missed its check: for six elements, differences between mean shifts were 0.32 V off, where 0.25 was allowed and predicting no change gives 0.44. That supports a large change's direction, and not its size. The other quantities are unchecked. No measured shift was compared for Rb. No measured shift was compared for Zr.", "limits": "There is no silicon channel, gate metal or fixed charge, and the layer was put at the interface by hand. The potentials have no explicit long-range electrostatics. PET-MAD's energies favour large dipoles more than r²SCAN's do, so it probably exaggerates differences between layers. The slab's free faces can set its gap. The melt's height is fixed by an assumed volume for each oxide, which the added thickness mostly repeats.", "note": "This is one small glass. Its step scatters from glass to glass by 0.6 to 1.2 V, depending on the layer, so only the mean of many is a prediction. A state's shares are as the DFT code divides it among the atoms, and another division would give other shares.", "zero_of_the_shifts": "The blank only adds HfO₂ to HfO₂, which should shift nothing, yet its vacuum step lies 0.26 ± 0.05 V from that of the stack with no layer, for an unknown cause. So the zero of these shifts is unsure by about that much, and those from the blank were mostly more negative than the measured ones.", "threshold_shift_of_all_cells_V": {"mean": -1.13, "standard_error": 0.084, "cells": 127, "mean_from_the_stack_with_no_layer": -0.869}, "r2SCAN": {"vacuum_step_hafnia_less_silica_eV": -1.205, "slab_gap_eV": 3.792, "highest_filled_state_shares": {"Si": 0.05, "O": 0.93, "Hf": 0.0, "Zr": 0.01, "Rb": 0.01}, "lowest_empty_state_shares": {"Si": 0.0, "O": 0.39, "Hf": 0.61, "Zr": 0.0, "Rb": 0.0}, "threshold_shift_V": -0.401, "largest_force_left_eV_per_angstrom": 0.06, "dopants": {"Rb": {"effective_coordination_number": 6.96, "oxygen_bond_angstrom": 3.048, "share_of_its_oxygens_on_Si": 0.58, "share_of_its_oxygens_on_Hf": 0.38}, "Zr": {"effective_coordination_number": 5.06, "oxygen_bond_angstrom": 2.061, "share_of_its_oxygens_on_Si": 0.65, "share_of_its_oxygens_on_Hf": 0.24}}, "Si_O_Si_bridges": 42, "oxygens_on_one_Si": 12, "O_O_bonds": 0}, "structure_from_the_learned_potentials": {"cell_angstrom": [10.5, 10.5, 30.0], "elements": "Si Si O O Si O O Si O Si Si Si O O O O Si Si O O O O Si O O O O O Si O Si O O O O O Si O Si O Si O O O O O O O O O Si O Si Si Si Si O Si O O O O O Si Si O O O O O O Si O Hf O Hf O O O O O O O O O Hf O Hf Hf O O O O O O Hf Hf O Hf Hf O O O O O O Hf Hf O Hf Hf Hf O O Hf O Hf O O Hf O Hf O O Hf Hf O Hf O O O O O O Hf O O O O Hf O Hf O O O O O Zr Zr Rb O Rb Zr O O Zr O O O O Rb Rb", "tags": "011000010001101000101101010110100101011010111000000101110001111011010101222121111121211212211212111121122221112122212222222212112221112211221111111111111111111111", "positions_angstrom": [[4.136, 7.156, 6.621], [8.903, 9.427, 13.192], [7.054, 1.252, 10.59], [8.192, 3.64, 8.939], [0.783, 10.255, 6.273], [3.46, 0.611, 9.305], [5.888, 6.121, 8.84], [5.338, 8.166, 12.045], [10.328, 5.417, 8.218], [1.398, 2.364, 6.766], [1.23, 7.497, 6.192], [7.686, 6.673, 13.156], [9.764, 8.846, 11.897], [1.045, 3.868, 6.342], [3.568, 2.646, 10.767], [9.166, 0.664, 9.138], [3.33, 0.616, 7.698], [4.938, 7.411, 9.236], [6.02, 6.864, 12.809], [4.761, 0.127, 7.158], [2.974, 0.286, 11.838], [8.181, 5.572, 14.127], [5.347, 4.935, 7.817], [9.763, 9.897, 14.44], [4.253, 4.158, 8.727], [7.969, 8.208, 13.719], [7.31, 9.97, 7.374], [0.55, 6.635, 10.604], [9.615, 7.511, 10.974], [4.71, 5.647, 6.502], [7.68, 2.739, 10.232], [0.608, 2.029, 8.147], [0.932, 1.259, 5.637], [1.127, 1.432, 10.525], [3.703, 7.352, 8.18], [4.344, 4.924, 11.435], [5.804, 9.42, 7.442], [4.408, 8.972, 13.115], [5.156, 3.704, 15.971], [8.168, 1.87, 6.992], [10.319, 1.734, 9.613], [9.794, 10.191, 6.869], [8.039, 0.244, 12.776], [6.416, 9.249, 11.485], [1.736, 8.6, 14.395], [0.265, 6.257, 5.749], [1.03, 7.616, 7.821], [5.348, 8.243, 6.374], [2.071, 10.156, 7.291], [5.714, 8.797, 8.946], [7.937, 3.423, 7.366], [9.325, 2.581, 10.703], [8.584, 0.428, 7.616], [2.758, 1.269, 10.596], [4.628, 3.812, 10.339], [2.015, 7.037, 14.301], [6.418, 3.913, 7.189], [10.377, 4.962, 6.656], [2.784, 7.264, 5.764], [4.519, 7.557, 10.786], [0.925, 6.109, 15.119], [6.26, 3.533, 10.502], [5.461, 4.459, 14.579], [0.256, 6.779, 8.986], [3.982, 0.074, 13.086], [8.491, 6.588, 11.69], [2.973, 2.084, 7.068], [9.402, 7.719, 9.364], [0.846, 8.879, 5.422], [1.263, 3.777, 17.011], [8.918, 4.305, 6.411], [6.702, 0.31, 11.869], [3.629, 0.356, 24.514], [10.249, 7.353, 23.051], [6.115, 2.104, 22.751], [8.73, 5.623, 20.375], [6.113, 5.603, 22.758], [3.403, 6.599, 15.16], [7.307, 1.913, 18.846], [7.557, 3.879, 20.466], [1.195, 0.161, 16.904], [0.898, 1.915, 14.72], [0.864, 9.102, 22.758], [4.904, 5.662, 18.963], [0.862, 5.604, 22.764], [0.885, 7.416, 19.204], [10.039, 3.816, 20.84], [2.336, 2.104, 24.143], [6.1, 0.365, 19.355], [8.878, 3.852, 24.519], [8.838, 2.109, 22.555], [7.414, 0.33, 20.822], [9.992, 0.361, 20.782], [3.591, 2.111, 22.559], [7.254, 9.136, 18.866], [10.249, 3.854, 23.048], [3.527, 2.247, 20.446], [9.983, 2.162, 18.776], [0.871, 3.774, 19.125], [8.677, 2.101, 20.373], [6.114, 9.103, 22.755], [9.994, 9.011, 18.817], [10.179, 5.647, 18.94], [3.59, 9.102, 22.562], [3.627, 3.853, 24.517], [8.836, 5.603, 22.562], [2.335, 5.602, 24.147], [3.529, 8.967, 20.478], [2.809, 3.843, 14.0], [8.696, 9.111, 20.418], [2.335, 9.102, 24.146], [0.608, 0.358, 18.786], [8.878, 0.356, 24.509], [8.876, 7.353, 24.521], [7.584, 9.102, 24.143], [10.018, 7.398, 20.906], [10.252, 0.354, 23.042], [6.436, 3.852, 24.568], [3.586, 5.603, 22.561], [7.586, 2.104, 24.139], [3.626, 7.353, 24.516], [5.002, 0.354, 23.044], [6.439, 0.355, 24.568], [1.186, 3.852, 24.574], [3.47, 5.55, 20.405], [7.584, 5.602, 24.146], [6.377, 3.824, 17.016], [6.143, 3.879, 18.997], [1.189, 0.354, 24.569], [1.186, 7.356, 24.578], [6.436, 7.354, 24.571], [2.279, 3.875, 20.656], [4.542, 0.349, 20.865], [1.909, 9.55, 19.587], [4.998, 3.853, 23.043], [8.838, 9.1, 22.56], [4.815, 3.876, 20.866], [4.836, 7.322, 20.93], [0.864, 2.105, 22.755], [4.999, 7.351, 23.045], [2.151, 5.482, 18.826], [6.168, 7.342, 19.344], [7.529, 7.376, 20.775], [2.343, 7.274, 20.613], [2.407, 6.425, 12.874], [4.799, 9.042, 18.923], [3.159, 0.484, 14.408], [4.064, 5.267, 13.372], [1.095, 10.445, 14.95], [8.928, 3.369, 15.779], [1.975, 1.832, 19.253], [0.298, 4.38, 12.688], [2.575, 2.684, 15.534], [4.572, 2.196, 15.763], [3.767, 4.344, 16.622], [2.207, 5.684, 16.715], [5.405, 0.835, 12.719], [4.856, 2.121, 18.967], [1.657, 7.529, 17.405], [7.404, 5.803, 18.785], [4.132, 9.043, 16.218], [9.139, 7.326, 16.259]]}, "structure_after_r2SCAN": {"cell_angstrom": [10.5, 10.5, 30.0], "elements": "Si Si O O Si O O Si O Si Si Si O O O O Si Si O O O O Si O O O O O Si O Si O O O O O Si O Si O Si O O O O O O O O O Si O Si Si Si Si O Si O O O O O Si Si O O O O O O Si O Hf O Hf O O O O O O O O O Hf O Hf Hf O O O O O O Hf Hf O Hf Hf O O O O O O Hf Hf O Hf Hf Hf O O Hf O Hf O O Hf O Hf O O Hf Hf O Hf O O O O O O Hf O O O O Hf O Hf O O O O O Zr Zr Rb O Rb Zr O O Zr O O O O Rb Rb", "tags": "011000010001101000101101010110100101011010111000000101110001111011010101222121111121211212211212111121122221112122212222222212112221112211221111111111111111111111", "positions_angstrom": [[4.136, 7.156, 6.621], [9.143, 9.539, 13.163], [7.135, 1.207, 10.495], [8.192, 3.64, 8.939], [0.783, 10.255, 6.273], [3.46, 0.611, 9.305], [5.888, 6.121, 8.84], [5.541, 8.147, 12.022], [10.328, 5.417, 8.218], [1.398, 2.364, 6.766], [1.23, 7.497, 6.192], [7.936, 6.794, 13.278], [9.97, 8.901, 11.874], [1.045, 3.868, 6.342], [3.546, 2.673, 10.766], [9.166, 0.664, 9.138], [3.33, 0.616, 7.698], [4.938, 7.411, 9.236], [6.267, 6.895, 12.834], [4.761, 0.127, 7.158], [3.077, 0.308, 11.871], [8.463, 5.807, 14.347], [5.347, 4.935, 7.817], [10.073, 10.033, 14.354], [4.253, 4.158, 8.727], [8.178, 8.367, 13.737], [7.31, 9.97, 7.374], [0.671, 6.666, 10.578], [9.763, 7.539, 11.012], [4.71, 5.647, 6.502], [7.72, 2.718, 10.21], [0.608, 2.029, 8.147], [0.932, 1.259, 5.637], [1.151, 1.39, 10.529], [3.703, 7.352, 8.18], [4.474, 4.924, 11.419], [5.804, 9.42, 7.442], [4.607, 8.974, 13.064], [5.794, 3.606, 15.851], [8.168, 1.87, 6.992], [10.34, 1.711, 9.615], [9.794, 10.191, 6.869], [8.239, 0.303, 12.679], [6.63, 9.205, 11.439], [2.02, 8.553, 14.457], [0.265, 6.257, 5.749], [1.03, 7.616, 7.821], [5.348, 8.243, 6.374], [2.071, 10.156, 7.291], [5.714, 8.797, 8.946], [7.937, 3.423, 7.366], [9.366, 2.589, 10.68], [8.584, 0.428, 7.616], [2.787, 1.262, 10.611], [4.66, 3.794, 10.331], [2.435, 7.013, 14.332], [6.418, 3.913, 7.189], [10.377, 4.962, 6.656], [2.784, 7.264, 5.764], [4.653, 7.535, 10.817], [1.453, 6.025, 15.219], [6.276, 3.454, 10.477], [5.992, 4.335, 14.41], [0.256, 6.779, 8.986], [4.199, 0.064, 13.025], [8.712, 6.618, 11.815], [2.973, 2.084, 7.068], [9.423, 7.702, 9.416], [0.846, 8.879, 5.422], [2.031, 3.648, 17.017], [8.918, 4.305, 6.411], [6.886, 0.278, 11.792], [4.649, 0.219, 24.449], [11.269, 7.217, 22.985], [7.135, 1.967, 22.685], [9.685, 5.48, 20.301], [7.133, 5.466, 22.692], [3.913, 6.62, 15.075], [8.259, 1.798, 18.759], [8.522, 3.747, 20.378], [1.822, 0.137, 16.832], [1.358, 1.933, 14.699], [1.884, 8.965, 22.693], [5.852, 5.523, 18.891], [1.881, 5.468, 22.698], [1.843, 7.294, 19.206], [11.015, 3.703, 20.8], [3.356, 1.968, 24.077], [7.082, 0.225, 19.261], [9.897, 3.716, 24.454], [9.858, 1.972, 22.489], [8.395, 0.203, 20.735], [10.979, 0.222, 20.739], [4.611, 1.974, 22.493], [8.235, 8.996, 18.798], [11.268, 3.717, 22.982], [4.514, 2.102, 20.379], [10.929, 2.039, 18.784], [1.826, 3.631, 19.133], [9.615, 1.981, 20.322], [7.134, 8.966, 22.69], [10.955, 8.886, 18.805], [11.122, 5.531, 18.884], [4.609, 8.965, 22.496], [4.647, 3.716, 24.451], [9.855, 5.466, 22.497], [3.355, 5.466, 24.082], [4.527, 8.84, 20.408], [3.276, 3.831, 14.039], [9.656, 8.971, 20.369], [3.355, 8.965, 24.08], [1.538, 0.239, 18.799], [9.898, 0.22, 24.444], [9.896, 7.217, 24.455], [8.604, 8.965, 24.078], [10.998, 7.266, 20.864], [11.272, 0.217, 22.976], [7.456, 3.716, 24.503], [4.606, 5.466, 22.495], [8.606, 1.968, 24.074], [4.646, 7.216, 24.45], [6.022, 0.218, 22.979], [7.458, 0.219, 24.503], [2.206, 3.715, 24.509], [4.445, 5.421, 20.337], [8.604, 5.466, 24.08], [7.05, 3.676, 16.876], [7.073, 3.738, 18.892], [2.209, 0.218, 24.503], [2.206, 7.219, 24.513], [7.456, 7.217, 24.506], [3.28, 3.738, 20.614], [5.556, 0.208, 20.793], [2.922, 9.439, 19.49], [6.018, 3.716, 22.978], [9.858, 8.963, 22.495], [5.811, 3.728, 20.773], [5.839, 7.196, 20.852], [1.884, 1.969, 22.69], [6.019, 7.215, 22.979], [3.074, 5.366, 18.794], [7.134, 7.194, 19.244], [8.507, 7.221, 20.674], [3.343, 7.159, 20.565], [2.767, 6.407, 12.892], [5.77, 8.893, 18.832], [3.512, 0.489, 14.409], [4.502, 5.262, 13.388], [1.449, 10.474, 14.906], [9.694, 3.7, 15.861], [2.934, 1.708, 19.206], [0.854, 4.335, 12.552], [3.131, 2.58, 15.504], [5.141, 2.116, 15.683], [4.486, 4.34, 16.529], [2.901, 5.59, 16.679], [5.585, 0.825, 12.608], [5.799, 1.966, 18.88], [2.526, 7.449, 17.38], [8.355, 5.632, 18.681], [4.528, 9.141, 16.3], [9.808, 7.526, 16.254]]}, "run_times": ["melt and quench of 2 cells with the learned potential PET-MAD, 64 runs (162 atoms): 2,123 to 4,220 s each on 4 vCPUs (AMD EPYC, Intel Xeon).", "r²SCAN relaxation, 127 runs (162 atoms): 100 to 1,238 s each on 16 vCPUs (AMD EPYC, Intel Xeon).", "HSE06 single point, 4 runs (162 atoms): 411 to 592 s each on 16 vCPUs (AMD EPYC)."]}